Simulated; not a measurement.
{"material": "amorphous La₈₈Si₁₂ oxynitride with 18% N", "nominal_atomic_percent": {"La": 36.2, "N": 10.6, "O": 48.27, "Si": 4.94}, "how_its_cells_were_made": "The learned potential PET-MAD-S 1.6 cooled 6 melts of about 102 atoms (starting temperature 3500 to 4000 K) at 77 to 240 K/ps, with its pressure corrected to DFT's, to 45% of their starting temperature, and then to 300 K in a few ps. VASP, in r²SCAN+rVV10 without spin, then relaxed each glass's atoms and volume at 0 K. Springs kept the hot anions from pairing. So fast a quench leaves more disorder than a real glass has, and the composition may really crystallise or unmix.", "cell": "Number 3 of 6. One cell's values scatter about the glass's.", "atoms_in_the_cell": {"La": 36, "N": 10, "O": 49, "Si": 5}, "structure": {"method": "A learned potential's quench, last relaxed in r²SCAN+rVV10 by our DFT code.", "cubic_cell_side_angstrom": 12.002, "positions_angstrom": {"La": [[10.21, 7.52, 0.53], [11.03, 10.13, 10.1], [3.04, 7.37, 3.54], [4.7, 5.28, 9.19], [1.82, 7.08, 0.08], [4.58, 10.45, 2.87], [8.66, 1.23, 6.09], [3.46, 1.53, 5.92], [0.32, 0.57, 7.81], [5.9, 4.34, 5.1], [6.78, 11.28, 0.12], [10.81, 3.37, 8.62], [8.83, 10.6, 3.01], [11.96, 1.18, 4.27], [11.31, 7.81, 4.04], [9.86, 4.38, 5.19], [7.74, 5.13, 11.07], [4.88, 4.86, 1.66], [5.08, 2.31, 11.54], [5.59, 8.0, 0.53], [0.49, 1.14, 11.47], [6.09, 2.08, 8.27], [2.97, 1.74, 2.38], [0.48, 4.8, 2.59], [1.88, 4.6, 6.16], [7.48, 8.75, 9.47], [6.73, 7.89, 4.57], [5.9, 10.95, 6.28], [9.03, 2.95, 1.82], [0.95, 10.07, 1.77], [9.86, 9.8, 6.56], [11.14, 6.86, 8.47], [8.89, 1.04, 10.32], [6.32, 1.35, 3.28], [1.65, 9.64, 6.26], [3.99, 11.13, 9.58]], "N": [[5.96, 0.63, 10.31], [1.12, 3.16, 9.96], [4.97, 0.46, 1.39], [10.23, 2.76, 11.56], [3.29, 8.75, 1.49], [2.18, 0.67, 9.6], [11.0, 0.51, 9.72], [5.5, 6.34, 3.34], [0.42, 4.71, 0.12], [4.44, 8.82, 5.29]], "O": [[10.45, 5.77, 3.62], [10.91, 3.02, 3.3], [3.99, 0.32, 4.05], [6.32, 3.67, 10.03], [8.6, 2.1, 8.3], [1.01, 0.44, 2.19], [11.74, 7.82, 10.79], [6.2, 1.56, 5.81], [5.46, 5.95, 11.43], [8.04, 11.22, 7.16], [6.75, 11.13, 4.15], [8.73, 10.62, 10.72], [1.86, 2.46, 7.52], [6.05, 8.75, 7.44], [1.29, 6.05, 4.45], [9.59, 8.57, 8.55], [1.33, 9.18, 4.01], [10.58, 9.38, 2.02], [11.96, 10.33, 7.87], [3.49, 9.33, 7.85], [4.52, 0.22, 7.64], [9.01, 8.81, 4.59], [6.66, 4.28, 7.38], [1.46, 11.93, 5.83], [6.89, 3.56, 0.89], [2.71, 5.67, 1.85], [0.3, 7.26, 1.77], [7.99, 7.48, 11.54], [0.56, 10.8, 11.68], [2.64, 3.03, 0.26], [6.67, 9.5, 1.94], [5.63, 9.55, 10.85], [2.72, 5.3, 10.73], [11.96, 4.99, 7.38], [4.78, 3.14, 3.26], [11.62, 8.09, 6.36], [8.22, 0.66, 1.77], [9.27, 5.16, 7.6], [3.86, 2.95, 9.28], [10.06, 11.69, 4.85], [1.77, 2.8, 4.33], [7.19, 6.35, 8.83], [4.12, 6.77, 7.33], [7.53, 6.18, 5.97], [8.07, 3.15, 4.26], [10.82, 2.29, 6.31], [9.82, 5.13, 0.76], [10.37, 5.15, 10.22], [4.04, 3.81, 6.3]], "Si": [[2.34, 2.31, 9.12], [1.75, 4.06, 11.25], [7.68, 5.54, 7.49], [10.81, 4.36, 11.64], [4.5, 8.32, 6.97]]}}, "density": {"method": "The volume that VASP's r²SCAN+rVV10 gave after the learned potential's quench.", "known_error": "It was 4% from the measured density (root mean square) in 45 oxide glasses and dense films.", "g_per_cm3": 5.83}, "thermal_conductivity": {"method": "Calculated by the harmonic theory of Allen and Feldman, in r²SCAN+rVV10 without spin, by our plane-wave PAW DFT code. That relaxed the cell's atoms again at its volume, to 0.003 eV/Å, and found its force constants by perturbation theory, at 500 eV and Γ. They were interpolated to 4×4×4 wavevectors, with the long-ranged forces of the Born charges. A mode's diffusivity sums its couplings to the others by the heat flux, and we gave that sum's delta function a Gaussian's standard deviation of 0.8 meV, which is four spacings of the lower half of the modes. The modes have Bose–Einstein statistics, and the structure is frozen at every temperature. Anharmonicity, the long free paths of sound waves, any electrons' heat and a film's interfaces are left out.", "known_error": "It usually reads low, and it failed its check on films. For about 55 bulk oxide glasses at room temperature, it gave a median 0.8 of the measured value, and 0.65 to 1.1 for eight in ten. About a quarter of those were measured as diffusivities, which we multiplied by our own heat capacities. For 19 oxide and nitride films the median was 0.8 too, but that range was 0.5 to 1.6, and it predicted the changes between one laboratory's films no better than assuming none. In–Zn and In–Ga–Zn oxides read 0.45 to 0.75, and no oxide of Hf or Zr could be checked. Other temperatures are nearly unchecked, and the cold values can be much lower still, as Si₃N₄'s was at 100 K.", "at_300_k_w_per_m_k": 0.683, "along_x_y_and_z_at_300_k_w_per_m_k": [0.658, 0.727, 0.664], "by_temperature_w_per_m_k": {"100 K": 0.408, "150 K": 0.528, "200 K": 0.603, "250 K": 0.652, "300 K": 0.683, "400 K": 0.72, "500 K": 0.739, "600 K": 0.751}}, "dielectric_response": {"method": "Perturbation theory in r²SCAN+rVV10 by our DFT code, on a shifted 2×2×2 mesh, with the ions' part from the harmonic modes at Γ. One soft mode can dominate that part in a cell.", "known_error": "These weren't themselves checked against measurements. In 356 oxide cells both constants were a median 2% above those of a method in VASP, whose static constant erred by about 25% against measured oxides. That one was 1.6 to 1.8 times too high for five of nine films with much La or Zr, and only 0.4 to 0.6 of the four highest measured constants, those of Nb₂O₅, SrTa₂O₆, LaLuO₃ and a bismuth borate.", "electronic_dielectric_constant": 4.5, "static_dielectric_constant": 24.9, "mean_born_charges_e": {"La": 3.98, "N": -3.07, "O": -2.62, "Si": 3.1}}, "notes_on_the_results": {"remarks": ["1 of the 6 melts showed Bragg peaks at first, and ended amorphous only when cooled again, faster."]}, "run_times": ["r²SCAN+rVV10 relaxation, perturbation theory with a field and Allen–Feldman sums in our DFT code (100 atoms): 819 s on 16 vCPUs (AMD EPYC)."]}